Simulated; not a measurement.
{"formula": "Mg5Rh6As", "space_group": "Immm", "property": "orbital make-up of the electronic states", "method": {"name": "r²SCAN, with Löwdin's projections of the states", "program": "our DFT code", "known_error": "In our tests on 61 crystals, our DFT code and VASP agreed within 0.05 eV on a centre and 1 point on a share nine times in ten, but another choice of orbitals often changes a share by 10 to 60% of itself, and typically moves a centre by 0.1 eV, or by 0.3 for an early metal's d and 0.7 for a metal's p."}, "notes": ["Our DFT code projects the states on free atoms' orbitals, made orthogonal by Löwdin's method, and our own script averages over energy, so counts and shares are approximate.", "A shell's centre is the mean energy of the middle 80% of its filled states, over all its element's atoms, and its marks are the means around their 10% and 90% points. Its count includes its share of the bonds, so a formally empty shell has one too.", "Energies are from the Fermi level, and states are counted down to −12 eV, or −17 for As 4s and As 4p. A shell may have gaps between its marks, so its centre is a mean and needn't be a level. Weight in a distant band can pull a mark far out, and the centre too.", "Densities of states are of both spins, and are converged to about 5%, except beside narrow peaks and in dips. Those at the Fermi level are averaged over about 0.1 eV, so beside a steep edge they take in its tail.", "The rest of the states lies in shells that aren't named, such as most elements' outer s, or in no orbital, as between the atoms. Most metals' empty p shells aren't projected on, so their neighbours' counts and shares take in part of that weight."], "structure": {"cell": {"a": 4.343, "b": 6.159, "c": 12.966}, "sites": [["Mg", "2a", 0, 0, 0], ["Mg", "4i", 0, 0, 0.3236], ["Mg", "4j", 0.5, 0, 0.1647], ["Rh", "4h", 0, 0.2314, 0.5], ["Rh", "8l", 0, 0.2603, 0.1594], ["As", "2d", 0.5, 0, 0.5]], "relaxed_in": "r²SCAN", "starting_structure": "a calculated one from the Alexandria database"}, "values": {"filled_shells": {"Rh 4d": {"electrons_per_atom": 8.7, "centre_eV": -2.15, "lower_mark_eV": -4.0, "upper_mark_eV": -0.8}, "As 4s": {"electrons_per_atom": 1.6, "centre_eV": -12.39, "lower_mark_eV": -12.7, "upper_mark_eV": -7.2}, "As 4p": {"electrons_per_atom": 3.5, "centre_eV": -5.06, "lower_mark_eV": -6.4, "upper_mark_eV": -1.4}}, "states_at_the_fermi_level_per_eV_per_atom": 0.3, "mean_states_per_eV_per_atom_in_ranges_from_the_fermi_level": {"−1.5 to 0 eV": 1.09, "−0.3 to 0 eV": 0.33, "0 to 0.3 eV": 0.29, "0 to 1.5 eV": 0.3}, "shares_at_the_fermi_level_percent": {"Rh 4d": 67, "As 4p": 6, "As 4s": 1, "the rest": 27}, "states_at_the_fermi_level_per_eV_per_atom_of_its_element": {"Rh 4d": 0.4, "As 4s": 0.021, "As 4p": 0.2}}, "ground_state": {"method": "r²SCAN", "program": "our DFT code", "energy_above_hull_meV_per_atom": 0, "magnetic_order": "none"}, "notes_on_the_results": {"notes": ["Within 1.5 eV of the Fermi level the density of states, per eV and atom and averaged over about 0.1 eV, is highest (1.78) at −1.40 eV. It stays above half of that from −2.33 to −0.63 eV, which reaches beyond those 1.5 eV. Within 1.5 eV of the Fermi level it is lowest (0.17) at +0.60 eV."]}, "run_times": {"this_property": ["Our DFT code, r²SCAN single point with density of states (12 atoms, 9×9×9 k-mesh, 16×16×16 k-mesh for the density of states): 52 s on 16 vCPUs (AMD EPYC)."]}}